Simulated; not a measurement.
{"series": "Guests put into the same voids of amorphous W₂C, in which only the guest changes", "guest": "Hf", "host": "amorphous W₂C", "what": "One extra Hf atom, put in turn into each cell's roomiest void and the roomiest that lies 4.5 Å or more from that, and the lowest way that was found out of the place in which it comes to rest. That can be the site of a host atom, which it has pushed away. These are single hops, often uphill or with neighbours moving too, and not a path across the film.", "method": "Plane-wave PAW DFT in our DFT code, in neutral cells at the host's own lattice, with a Gaussian smearing of 0.1 eV and no vibrational terms. r²SCAN relaxed the atoms to about 0.025 eV/Å, and ran climbing-image elastic bands to 0.06, at the one k-point (¼, ¼, ¼) and without the program's default test that a top has only one unstable direction. Its energies are single points with a search for lower electronic states, on a shifted 2×2×2 mesh, with a smooth cutoff centred on 510 eV, and are extrapolated to no smearing. PBEsol and RPBE have the same structures, scaled to the host's volume in that functional, with no relaxation or search of their own, so a very low barrier can come out negative. They start from r²SCAN's state, or for a foreign guest from V to Ni afresh, with a moment on it.", "search": "The learned potential PET-MAD-S 1.6 let the guest fall, up to six times, to any lower state that it found within 2 Å or behind a barrier under 0.3 eV. It then pulled it in up to 16 directions until it rested in a well 2 Å or more away, and relaxed up to six of those paths. r²SCAN ran up to four of the lowest. From r²SCAN's start, another learned potential then made bands to up to 32 points around the guest, and r²SCAN ran up to three of the lowest. Where r²SCAN met a lower start, both searches proposed again from there, for up to six rounds in all. r²SCAN's lowest band from the last start that moves the guest 1.8 Å or more is given, with any that ends in a well preferred. In 1 of the voids a like guest's result pointed to a much lower path or site, so its path, or its whole structure with this guest in its place, was tried too, with more rounds from any lower start. ", "definitions": "The solution energy is the cell's with the guest, less the host's and that of an atom of the guest's element. Where the host relaxed to a lower state once the guest was taken out, that state is the reference (host_settled_by_eV). The barrier is the path's top over its start, and the top over the element is the sum of those two. Any settling of the glass along the path counts in its top and end. Where the guest's resting place includes the chief moves of a still lower state, which the same cell reached once a guest was taken out in another run, that one is the reference (host_settled_in_another_run_by_eV). An element's reference is its crystal, relaxed in each functional: hexagonal close-packed Hf. A rate is (kT/h) exp(−barrier/kT), with that prefactor assumed, for a guest that is already at the start. It ignores the hop back, and so is no rate of diffusion. Neighbours lie within 0.45 Å of the sum of the two covalent radii. Charges and volumes are Bader's, and are null where the program warned of unstable basins at or beside the guest, and for Be, whose charges proved erratic. Moments are Hirshfeld's, and in a host that is otherwise no magnet a small one on the cell alone may be an artefact. atoms_near lists those within 3.6 Å of the guest, by their x, y and z from it in Å. band is at the one k-point, and gives each image's distance of the guest from its start in Å, and its energy in eV. Of the other bands, an unfinished one was usually stopped as too high, so its top is no saddle, and one to no well ends under 0.05 eV below its top. band's_warnings are the program's own codes. estimated_change_at_a_relaxed_volume_eV comes from the pressures and the bulk modulus, and isn't included in any value.", "lab_check": "This missed its check. It rests on three loose measurements of Cu's activation energy, with a mark of 25% on average. The last probably includes the energy of solution, and our mean top over the element is 58% under it. We found no value that we could use for amorphous Ta–N, Ta–Si–N, Ti–Si–N, W–N or a carbide. In 32 scored cases in metallic glasses the same barrier was on average 53% off, and too low in all. So these single hops' barriers and rates shouldn't be taken for those of long-range diffusion. No solution energy was checked.", "known_errors": "Sites differ, so in nitrides and carbides a case's mean solution energy has a standard error of about 0.24 eV (34% of its typical size), and its mean barrier one of 0.23 eV (18%). In other hosts those are 0.16 eV (26%) and 0.18 eV (16%). A missed path leaves a barrier too high, and a missed site leaves a solution energy too high and usually its barrier too low. A settling of the glass that no run exposed counts as binding, and leaves a solution energy too low. The later rounds of the search lowered the first round's top by over 0.1 eV in 161 of 791 voids. In 5% of hops the motion across the top is chiefly the host's, so the barrier of the guest's own step may differ. In 15 cases, a search twice as hard from another seed moved 90 solution energies by a mean of 0.24 eV (31% of their mean size): 22 down and 14 up by over 0.1 eV, and at worst by 2.0. It moved 88 barriers by a mean of 0.29 eV (22% of their mean size): 22 down and 24 up by over 0.1 eV, and at worst by 2.5. It moved those 15 cases' mean barriers by a mean of 0.16 eV (12% of their mean size). Going from the one k-point to the mesh moved 1309 barriers of voids and vacancies by a mean of 0.05 eV (5% of their mean size), and a 3×3×3 mesh then moved 16 voids' barriers by a mean of 0.02 eV (1% of their mean size). VASP's r²SCAN, on the same structures, differed from 23 barriers by a mean of 0.005 eV (0.5% of their mean size). The test of a top's order left 13 voids' barriers unchanged, 12 of them in metallic glasses. Three more, in trial cells of nitrides, gave no comparison, as the repeat found a lower start. No larger cell was tried.", "the_host": {"cells": "3 periodic cells with no surface, chosen from four or five for a low energy and no strong Bragg peak, though so small a cell can be partly ordered or demixed. Learned potentials quenched them from the melt (NEP89, under 1 GPa, at about 200 and 800 K/ps). The learned PET-MAD-S 1.6 annealed each briefly and kept whichever of 510 or more local disturbances, swaps of unlike atoms among them, lowered it, and r²SCAN relaxed it to about zero stress. Such a glass can still settle further, and a deposited film can be more porous, less pure or crystalline.", "atoms_in_a_cell": {"C": 36, "W": 72}, "in_r²SCAN_without_spin": {"density_g_cm3": 16.52, "one_cell's_rough_bulk_modulus_GPa": 310, "states_at_the_Fermi_level_per_eV_and_atom": 0.44, "mean_Bader_charges_e": {"C": -1.6, "W": 0.8}}}, "over_the_voids": {"solution_energy_eV": {"count": 6, "mean": {"r²SCAN": -0.16, "PBEsol": -0.21, "RPBE": -0.04}, "r²SCAN's_range": [-1.8, 0.84], "r²SCAN's_standard_error": 0.39, "methods'_agreement_beyond_0.05_eV": {"on_each_member's_sign": {"agree": 5, "disagree": 0, "too_close_to_tell": 1}, "on_each_pair's_order": {"agree": 12, "disagree": 2, "too_close_to_tell": 1}}}, "barrier_eV": {"count": 6, "mean": {"r²SCAN": 3.47, "PBEsol": 3.54, "RPBE": 3.28}, "r²SCAN's_range": [1.73, 6.52], "r²SCAN's_standard_error": 0.69, "methods'_agreement_beyond_0.05_eV": {"on_each_member's_sign": {"agree": 6, "disagree": 0}, "on_each_pair's_order": {"agree": 14, "disagree": 0, "too_close_to_tell": 1}}}, "top_over_the_element_eV": {"count": 6, "mean": {"r²SCAN": 3.31, "PBEsol": 3.33, "RPBE": 3.24}, "r²SCAN's_range": [1.31, 6.45], "r²SCAN's_standard_error": 0.75, "methods'_agreement_beyond_0.05_eV": {"on_each_member's_sign": {"agree": 6, "disagree": 0}, "on_each_pair's_order": {"agree": 14, "disagree": 0, "too_close_to_tell": 1}}}}, "voids": [{"cell": 1, "took_the_site_of_a_host_atom": "W", "solution_energy_eV": {"r²SCAN": -0.07, "RPBE": -0.09}, "barrier_eV": {"r²SCAN": 6.52, "PBEsol": 6.78, "RPBE": 6.3}, "top_over_the_element_eV": {"r²SCAN": 6.45, "PBEsol": 6.34, "RPBE": 6.21}, "end_over_start_eV": {"r²SCAN": 4.61, "PBEsol": 4.98, "RPBE": 4.52}, "log10_of_the_hop's_rate_per_s": {"100 °C": {"r²SCAN": -75.2, "PBEsol": -78.7, "RPBE": -72.2, "spread": 6.5}, "400 °C": {"r²SCAN": -35.7, "PBEsol": -37.6, "RPBE": -34.0, "spread": 3.6}}, "host_settled_in_another_run_by_eV": {"r²SCAN": 0.7}, "in_r²SCAN": {"start's_distance_from_the_void_Å": 2.4, "at_the_start": {"neighbours": {"C": {"count": 4, "shortest_Å": 2.18, "mean_Å": 2.26}, "W": {"count": 13, "shortest_Å": 2.81, "mean_Å": 3.2}}, "charge_e": 1.76, "volume_Å³": 12.4, "moment_μB": 0.0, "atoms_near": "C -0.44 1.84 -1.08; C -1.88 -1.11 0.53; C 0.81 -1.84 -1.00; C 0.84 -0.86 2.03; W 0.85 1.38 2.29; W -1.18 -2.50 -0.88; W 1.34 1.66 -2.21; W -2.67 0.58 1.58; W -1.11 -1.57 2.53; W 2.80 -0.29 1.51; W 1.36 -2.78 0.86; W 2.78 -1.11 -1.19; W -3.17 -0.27 -0.95; W 0.57 -1.21 -3.04; W -2.31 2.36 -0.34; W 0.35 3.42 -0.07; W -1.66 1.29 -2.76"}, "host_atoms_displaced_over_1_Å_at_the_start": {"W": 2}, "rise_in_the_cell's_pressure_on_insertion_GPa": 3.3, "estimated_change_at_a_relaxed_volume_eV": {"solution_energy": -0.17, "barrier": -0.37}, "at_the_top": {"neighbours": {"C": {"count": 3, "shortest_Å": 2.27, "mean_Å": 2.34}, "W": {"count": 10, "shortest_Å": 2.56, "mean_Å": 3.04}}, "charge_e": 1.43, "volume_Å³": 13.0, "moment_μB": 0.0}, "moving_most_across_the_top": "the guest", "at_the_end": {"neighbours": {"C": {"count": 3, "shortest_Å": 2.22, "mean_Å": 2.54}, "W": {"count": 12, "shortest_Å": 2.65, "mean_Å": 3.07}}, "charge_e": 1.38, "volume_Å³": 13.0, "moment_μB": 0.0}, "jump_Å": 3.66, "neighbours_left_behind": 12, "other_atoms_that_moved_over_1_Å": ["C 2.2", "W 1.8", "W 1.2"], "band": [[0.0, 0.0], [0.0, 1.76], [0.1, 1.2], [0.1, 1.3], [1.0, 4.23], [2.2, 6.11], [2.9, 6.51], [3.5, 5.88], [3.5, 4.81], [3.5, 4.85], [3.7, 4.62]], "other_bands'_tops_eV": ["4.28 (to no well)", "7.43 (unfinished)", "7.94 (unfinished)"], "moved_with_spin": false, "rise_in_the_cell's_pressure_from_start_to_top_GPa": 2.72}}, {"cell": 1, "solution_energy_eV": {"r²SCAN": 0.84, "PBEsol": 0.63, "RPBE": 0.84}, "barrier_eV": {"r²SCAN": 1.73, "PBEsol": 1.59, "RPBE": 1.66}, "top_over_the_element_eV": {"r²SCAN": 2.56, "PBEsol": 2.22, "RPBE": 2.5}, "end_over_start_eV": {"r²SCAN": 1.2, "PBEsol": 1.15, "RPBE": 1.25}, "log10_of_the_hop's_rate_per_s": {"100 °C": {"r²SCAN": -10.4, "PBEsol": -8.5, "RPBE": -9.5, "spread": 1.9}, "400 °C": {"r²SCAN": 0.2, "PBEsol": 1.3, "RPBE": 0.7, "spread": 1.1}}, "host_settled_in_another_run_by_eV": {"r²SCAN": 0.73}, "in_r²SCAN": {"start's_distance_from_the_void_Å": 1.4, "at_the_start": {"neighbours": {"C": {"count": 2, "shortest_Å": 2.14, "mean_Å": 2.31}, "W": {"count": 13, "shortest_Å": 2.72, "mean_Å": 3.13}}, "charge_e": 1.46, "volume_Å³": 13.0, "moment_μB": 0.0}, "host_atoms_displaced_over_1_Å_at_the_start": {"C": 1, "W": 1}, "rise_in_the_cell's_pressure_on_insertion_GPa": 4.05, "estimated_change_at_a_relaxed_volume_eV": {"solution_energy": -0.24, "barrier": 0.08}, "at_the_top": {"neighbours": {"C": {"count": 3, "shortest_Å": 2.08, "mean_Å": 2.27}, "W": {"count": 11, "shortest_Å": 2.6, "mean_Å": 3.01}}, "charge_e": 1.42, "volume_Å³": 11.5, "moment_μB": 0.0}, "moving_most_across_the_top": "W, 2.8 Å from the guest", "at_the_end": {"neighbours": {"C": {"count": 4, "shortest_Å": 2.12, "mean_Å": 2.38}, "W": {"count": 11, "shortest_Å": 2.62, "mean_Å": 3.02}}, "charge_e": 1.58, "volume_Å³": 11.4, "moment_μB": 0.0}, "jump_Å": 2.27, "neighbours_left_behind": 6, "other_atoms_that_moved_over_1_Å": ["W 2.3", "W 1.6", "W 1.1"], "band": [[0.0, 0.0], [0.3, 0.54], [0.5, 0.76], [0.8, 1.19], [1.0, 1.04], [1.0, 1.11], [1.0, 1.18], [1.4, 1.69], [1.7, 1.62], [2.2, 1.18], [2.3, 1.2]], "band's_warnings": ["neb_end_point"], "other_bands'_tops_eV": ["1.78", "1.98 (unfinished)", "5.50 (unfinished)", "6.55 (unfinished)"], "moved_with_spin": false, "rise_in_the_cell's_pressure_from_start_to_top_GPa": -0.81}}, {"cell": 2, "took_the_site_of_a_host_atom": "W", "solution_energy_eV": {"r²SCAN": -1.8, "PBEsol": -1.83, "RPBE": -1.55}, "barrier_eV": {"r²SCAN": 3.12, "PBEsol": 3.03, "RPBE": 2.85}, "top_over_the_element_eV": {"r²SCAN": 1.31, "PBEsol": 1.21, "RPBE": 1.3}, "end_over_start_eV": {"r²SCAN": 2.85, "PBEsol": 3.03, "RPBE": 2.66}, "log10_of_the_hop's_rate_per_s": {"100 °C": {"r²SCAN": -29.2, "PBEsol": -28.1, "RPBE": -25.6, "spread": 3.6}, "400 °C": {"r²SCAN": -10.2, "PBEsol": -9.6, "RPBE": -8.2, "spread": 2.0}}, "in_r²SCAN": {"start's_distance_from_the_void_Å": 2.9, "at_the_start": {"neighbours": {"C": {"count": 5, "shortest_Å": 2.21, "mean_Å": 2.35}, "W": {"count": 12, "shortest_Å": 2.8, "mean_Å": 3.18}}, "charge_e": 1.84, "volume_Å³": 11.6, "moment_μB": 0.0, "atoms_near": "C 1.21 1.75 -0.60; C -2.21 0.69 -0.10; C 1.84 -1.24 -0.93; C 0.00 0.00 2.41; C -0.37 -0.54 -2.33; W -1.73 0.99 1.97; W -1.06 -2.40 -1.10; W 1.89 0.50 -2.08; W -0.63 -2.12 2.07; W 2.99 -0.26 0.51; W 1.25 -2.81 0.21; W -1.73 2.65 -0.66; W -2.96 -1.17 0.57; W 0.55 3.19 0.72; W -2.67 -0.24 -2.04; W 1.82 -0.78 2.97"}, "host_atoms_displaced_over_1_Å_at_the_start": {"C": 1, "W": 1}, "rise_in_the_cell's_pressure_on_insertion_GPa": 3.55, "estimated_change_at_a_relaxed_volume_eV": {"solution_energy": -0.17, "barrier": -0.19}, "at_the_top": {"neighbours": {"C": {"count": 3, "shortest_Å": 2.16, "mean_Å": 2.24}, "W": {"count": 11, "shortest_Å": 2.58, "mean_Å": 3.07}}, "charge_e": 1.51, "volume_Å³": 12.5, "moment_μB": 0.0, "atoms_near": "C -0.56 0.88 -1.89; C -1.30 -1.16 1.30; C 1.92 -0.76 1.18; W 1.76 -1.70 -0.83; W -0.73 2.53 -0.54; W -1.00 0.84 2.42; W 0.52 -2.00 1.95; W 1.65 1.64 -1.78; W 1.43 2.49 1.00; W -3.00 -0.16 0.65; W 0.29 -0.60 -3.04; W 3.30 0.49 0.32; C 0.60 -2.52 -2.26"}, "moving_most_across_the_top": "C, 4.6 Å from the guest", "at_the_end": {"neighbours": {"C": {"count": 3, "shortest_Å": 2.19, "mean_Å": 2.27}, "W": {"count": 12, "shortest_Å": 2.73, "mean_Å": 3.14}}, "charge_e": 1.58, "volume_Å³": 12.9, "moment_μB": 0.0}, "jump_Å": 2.45, "neighbours_left_behind": 9, "other_atoms_that_moved_over_1_Å": [], "band": [[0.0, 0.0], [0.2, 0.19], [0.7, 1.07], [1.3, 2.3], [1.9, 3.11], [2.1, 3.13], [2.3, 3.03], [2.4, 2.94], [2.5, 2.86]], "other_bands'_tops_eV": ["3.13"], "moved_with_spin": false, "rise_in_the_cell's_pressure_from_start_to_top_GPa": 1.62}}, {"cell": 2, "took_the_site_of_a_host_atom": "W", "barrier_eV": {"PBEsol": 3.72, "RPBE": 3.28}, "end_over_start_eV": {"PBEsol": 2.92, "RPBE": 2.28}, "log10_of_the_hop's_rate_per_s": {"100 °C": {"r²SCAN": -36.0, "PBEsol": -37.3, "RPBE": -31.4, "spread": 5.9}, "400 °C": {"r²SCAN": -14.0, "PBEsol": -14.7, "RPBE": -11.4, "spread": 3.3}}, "in_r²SCAN": {"start's_distance_from_the_void_Å": 2.1, "at_the_start": {"neighbours": {"C": {"count": 5, "shortest_Å": 2.22, "mean_Å": 2.35}, "W": {"count": 11, "shortest_Å": 2.8, "mean_Å": 3.13}}, "charge_e": 1.8, "volume_Å³": 11.5, "moment_μB": 0.0, "atoms_near": "C 1.72 -1.22 -0.69; C 1.11 1.92 -0.45; C -2.17 0.67 0.09; C -0.26 -0.14 -2.34; C 0.23 0.35 2.58; W 1.90 0.62 -1.96; W -1.64 1.18 2.05; W -2.33 -1.65 0.53; W 0.67 -2.83 0.17; W 1.77 1.57 1.80; W -0.57 -1.74 2.54; W 3.08 -0.30 0.57; W -2.55 0.00 -1.88; W -1.59 2.69 -0.58; W 1.26 -1.90 -2.72"}, "host_atoms_displaced_over_1_Å_at_the_start": {"C": 2, "W": 1}, "rise_in_the_cell's_pressure_on_insertion_GPa": 3.51, "estimated_change_at_a_relaxed_volume_eV": {"solution_energy": -0.16, "barrier": -0.28}, "at_the_top": {"neighbours": {"C": {"count": 2, "shortest_Å": 2.25, "mean_Å": 2.37}, "W": {"count": 13, "shortest_Å": 2.69, "mean_Å": 3.15}}, "charge_e": 1.52, "volume_Å³": 13.8, "moment_μB": 0.0, "atoms_near": "C -2.04 -0.94 0.18; C 1.80 0.81 -1.53; W 2.19 1.44 0.62; W -0.82 -2.52 0.72; W 0.21 -0.17 -2.76; W -1.79 -0.14 2.31; W 0.53 2.44 -1.84; C -1.20 1.49 -2.51; W 2.88 -0.86 -1.04; W -2.01 -1.70 -1.88; W 0.24 3.01 1.35; W 0.59 -1.72 2.77; W 0.37 -2.83 -1.78; W 2.82 -0.81 1.69; W 0.78 0.96 3.21; W -3.52 0.41 0.37"}, "moving_most_across_the_top": "the guest", "at_the_end": {"neighbours": {"C": {"count": 2, "shortest_Å": 2.15, "mean_Å": 2.34}, "W": {"count": 12, "shortest_Å": 2.68, "mean_Å": 3.04}}, "charge_e": 1.56, "volume_Å³": 12.6, "moment_μB": 0.0}, "jump_Å": 2.74, "neighbours_left_behind": 10, "other_atoms_that_moved_over_1_Å": ["W 2.0", "C 1.9", "C 1.5", "C 1.4", "W 1.3"], "band": [[0.0, 0.0], [0.2, 1.14], [0.1, 1.18], [0.2, 0.74], [0.2, 0.83], [0.5, 2.33], [1.6, 2.98], [2.1, 3.37], [2.6, 2.94], [2.6, 2.71], [2.7, 2.36]], "other_bands'_tops_eV": ["3.49"], "moved_with_spin": false, "rise_in_the_cell's_pressure_from_start_to_top_GPa": 2.23}}, {"cell": 3, "solution_energy_eV": {"r²SCAN": -0.16, "PBEsol": -0.26, "RPBE": -0.02}, "barrier_eV": {"r²SCAN": 2.22, "PBEsol": 2.44, "RPBE": 2.08}, "top_over_the_element_eV": {"r²SCAN": 2.06, "PBEsol": 2.18, "RPBE": 2.05}, "end_over_start_eV": {"r²SCAN": -1.97, "PBEsol": -1.83, "RPBE": -1.87}, "log10_of_the_hop's_rate_per_s": {"100 °C": {"r²SCAN": -17.1, "PBEsol": -20.0, "RPBE": -15.1, "spread": 4.9}, "400 °C": {"r²SCAN": -3.5, "PBEsol": -5.1, "RPBE": -2.4, "spread": 2.7}}, "in_r²SCAN": {"start's_distance_from_the_void_Å": 0.4, "at_the_start": {"neighbours": {"C": {"count": 4, "shortest_Å": 2.12, "mean_Å": 2.31}, "W": {"count": 10, "shortest_Å": 2.72, "mean_Å": 2.93}}, "charge_e": 1.55, "volume_Å³": 11.4, "moment_μB": 0.0, "atoms_near": "C 0.74 0.25 -1.97; C 1.14 0.56 1.73; C -1.61 -1.35 -1.33; C -1.71 1.80 0.32; W -1.57 0.73 -2.11; W 0.34 -1.97 -1.91; W -2.24 0.26 1.59; W -0.04 2.36 1.54; W 2.42 -1.09 0.98; W 0.01 -1.31 2.51; W 0.92 2.34 -1.64; W -1.62 -2.51 0.47; W 2.77 -0.21 -1.59; W 2.62 1.86 0.82"}, "host_atoms_displaced_over_1_Å_at_the_start": {}, "rise_in_the_cell's_pressure_on_insertion_GPa": 3.84, "estimated_change_at_a_relaxed_volume_eV": {"solution_energy": -0.2, "barrier": -0.22}, "at_the_top": {"neighbours": {"C": {"count": 6, "shortest_Å": 2.19, "mean_Å": 2.52}, "W": {"count": 10, "shortest_Å": 2.76, "mean_Å": 3.07}}, "charge_e": 1.77, "volume_Å³": 12.0, "moment_μB": 0.0}, "moving_most_across_the_top": "the guest", "at_the_end": {"neighbours": {"C": {"count": 6, "shortest_Å": 2.18, "mean_Å": 2.34}, "W": {"count": 13, "shortest_Å": 2.81, "mean_Å": 3.16}}, "charge_e": 1.95, "volume_Å³": 10.8, "moment_μB": 0.0}, "jump_Å": 2.45, "neighbours_left_behind": 6, "other_atoms_that_moved_over_1_Å": ["W 3.3", "W 2.7"], "band": [[0.0, 0.0], [0.2, 0.36], [0.5, 1.47], [0.7, 1.91], [1.3, 2.15], [2.1, 1.91], [2.3, 1.29], [2.3, 0.88], [2.4, 0.21], [2.4, -1.42], [2.5, -1.9]], "other_bands'_tops_eV": ["2.83", "3.11 (unfinished)", "4.80 (unfinished)", "4.98 (unfinished)"], "moved_with_spin": false, "rise_in_the_cell's_pressure_from_start_to_top_GPa": 1.7}}, {"cell": 3, "took_the_site_of_a_host_atom": "W", "doubts": ["Some of these results are doubtful; see the notes after them."], "solution_energy_eV": {"r²SCAN": 0.7, "PBEsol": 1.05, "RPBE": 0.77}, "barrier_eV": {"PBEsol": 3.7, "RPBE": 3.51}, "top_over_the_element_eV": {"r²SCAN": 4.32, "PBEsol": 4.75, "RPBE": 4.28}, "end_over_start_eV": {"r²SCAN": 3.28, "PBEsol": 3.29, "RPBE": 3.13}, "log10_of_the_hop's_rate_per_s": {"100 °C": {"r²SCAN": -36.0, "PBEsol": -37.1, "RPBE": -34.5, "spread": 2.6}, "400 °C": {"r²SCAN": -14.0, "PBEsol": -14.6, "RPBE": -13.1, "spread": 1.5}}, "in_r²SCAN": {"start's_distance_from_the_void_Å": 1.9, "at_the_start": {"neighbours": {"C": {"count": 4, "shortest_Å": 2.27, "mean_Å": 2.49}, "W": {"count": 15, "shortest_Å": 2.87, "mean_Å": 3.34}}, "charge_e": 1.8, "volume_Å³": 13.7, "moment_μB": 0.0}, "host_atoms_displaced_over_1_Å_at_the_start": {"C": 4, "W": 5}, "rise_in_the_cell's_pressure_on_insertion_GPa": 6.01, "estimated_change_at_a_relaxed_volume_eV": {"solution_energy": -0.5, "barrier": -0.37}, "at_the_top": {"neighbours": {"C": {"count": 3, "shortest_Å": 2.23, "mean_Å": 2.3}, "W": {"count": 11, "shortest_Å": 2.81, "mean_Å": 3.02}}, "charge_e": 1.54, "volume_Å³": 12.9, "moment_μB": 0.0, "atoms_near": "C -2.13 -0.05 -0.69; C 0.09 0.78 2.16; C -0.22 -2.14 -1.00; W -1.85 1.94 -0.84; W -0.79 -2.39 1.31; W -0.52 -0.65 -2.71; W 2.06 -0.51 1.94; W 1.68 -2.32 -0.23; W -0.15 2.60 1.32; W 2.53 -0.10 -1.56; W -2.41 0.79 1.95; W 0.54 1.94 -2.51; W -2.30 -2.00 -1.22; W -0.70 -0.77 3.25"}, "moving_most_across_the_top": "C, 2.2 Å from the guest", "at_the_end": {"neighbours": {"C": {"count": 3, "shortest_Å": 2.32, "mean_Å": 2.37}, "W": {"count": 11, "shortest_Å": 2.7, "mean_Å": 3.05}}, "charge_e": 1.52, "volume_Å³": 13.4, "moment_μB": 0.0}, "jump_Å": 2.38, "neighbours_left_behind": 11, "other_atoms_that_moved_over_1_Å": ["C 1.4", "C 1.1", "W 1.1", "W 1.0"], "band": [[0.0, 0.0], [0.2, 0.1], [0.3, 0.08], [0.3, 0.25], [0.4, 0.94], [1.1, 2.11], [1.7, 3.24], [2.2, 3.39], [2.3, 3.83], [2.4, 3.53], [2.4, 3.39]], "moved_with_spin": false, "rise_in_the_cell's_pressure_from_start_to_top_GPa": 1.94}, "notes_on_the_results": {"doubts": ["The motion across the top is chiefly that of other atoms, so the barrier of the hopping atom's own step may differ."]}}], "run_times": ["a search for paths on the learned potential PET-MAD-S 1.6 (109 atoms): 5,728 s on 16 vCPUs (Intel Xeon).", "r²SCAN relaxations and elastic bands in our DFT code, for a guest in a void, 13 runs (109 atoms): 40 to 94 s each on one H100.", "searches for saddles and their ends with a learned potential, and not DFT, 7 runs (109 atoms): 10 to 66 s each on one shared H100.", "searches for lower electronic states, and single points in r²SCAN, PBEsol and RPBE, in our DFT code, 6 runs (109 atoms): 79 to 116 s each on one H100.", "a search for paths on the learned potential PET-MAD-S 1.6 (109 atoms): 2,456 s on 4 vCPUs (AMD EPYC).", "r²SCAN relaxation of an element's crystal in our DFT code (2 atoms): 15 s on 8 vCPUs (AMD EPYC).", "PBEsol relaxation of an element's crystal in our DFT code (2 atoms): 10 s on 8 vCPUs (AMD EPYC).", "RPBE relaxation of an element's crystal in our DFT code (2 atoms): 11 s on 8 vCPUs (AMD EPYC).", "searches for lower electronic states, and single points in r²SCAN, PBEsol and RPBE, in our DFT code, 3 runs (108 atoms): 27 to 38 s each on one H200."]}